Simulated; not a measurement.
{"material": "a (110) superlattice of perovskite SrTiO₃ and SrHfO₃, with 3 and 1 planes of cations in turn, stress-free", "wanted": "its permittivity, soft modes and gap, as a capacitor's dielectric", "series": ["a (110) superlattice of perovskite SrTiO₃ and another oxide, with 3 and 1 planes of cations in turn, stress-free: that oxide changes", "a (110) superlattice of perovskite SrTiO₃ and SrHfO₃, stress-free: the number of planes of each changes", "a (hkl) superlattice of perovskite SrTiO₃ and SrHfO₃, with 3 and 1 planes of cations in turn, stress-free: the layers' plane changes"], "method": "Plane-wave PAW DFT in VASP 6.6.1 (a patched build, r10), at 0 K and without spin, in a neutral periodic cell, Sr₁₆Ti₁₂Hf₄O₄₈. It has a cutoff of 600 eV, mostly the GW potentials, a correction for Pulay stress, and 4 k-points, moved a quarter of a step off Γ. The learned potential PET-MAD searched for distortions from 34 shaken starts, and PBEsol relaxed its lowest 3 minima and went on from the lowest. Each functional relaxed the atoms and the lattice itself, and went on downhill wherever a vibration at Γ was unstable, alone or with a strain, whose stiffness was taken from the learned potential. So only distortions with this cell's period were tried. Force constants are by central differences: along all 237 directions in PBEsol, and along the soft and polar ones (39 in r²SCAN+rVV10 and 36 in the LDA) in the others, with PBEsol's between the rest. Optical permittivities and Born charges are by perturbation theory, which VASP doesn't have for meta-GGAs. So each permittivity that is labelled r²SCAN+rVV10 has that functional's structure and forces, but PBEsol's optical part and Born charges on that structure. For fields of 1 MV/cm, the atoms are relaxed at fixed strain under the field's forces on their zero-field Born charges, with the symmetry that the field leaves. Gaps are on a finer mesh through Γ. A hybrid's is for the r²SCAN+rVV10 structure, as PBEsol's gap there plus the hybrid's change from it on a coarse mesh. The dielectric-dependent hybrid is PBE0 with its share of exact exchange set to 1 over PBEsol's mean optical permittivity there.", "definitions": "Permittivities are relative and at fixed strain, for one domain with classical ions at 0 K, and have no part from moving walls, hopping defects or carriers. a, b and c are the conventional axes of the ideal perovskite structure, as this cell deforms them. Where it shears them, values along a, b and c are along the three perpendicular directions that lie nearest to them. A mean is a third of the trace. A numerical range is for every force constant being 0.1 eV/Å² stiffer or softer, and a permittivity is given as over a value where a direction that carries a dipole is too flat to resolve. The permittivity between two fields is the change in electric displacement over the change in field, each applied to the relaxed cell. An axis's soft mode is the lowest transverse vibration that gives at least a tenth of the ions' permittivity along it, or else the one that gives most. Where several give about a tenth, a slight change in the forces can change which that is. A negative frequency is an imaginary one. A polar distortion is one that allows a polarisation which the ions on their ideal sites wouldn't, and may be only a dopant's off-centring. Shifts are from the nearest ideal sites, less the anions' mean shift. Their polarisation has no part from the electrons, and includes that of the atoms that move around a dopant or vacancy, which isn't ferroelectricity. Space groups hold within 0.012 Å, and coordinations are Hoppe's effective ones. A cell's framework is the bonds of the cations on Ti's sites, up to 1.3 times each one's mean length. The cell counts as its phase while it keeps most of the ideal framework's bonds, gains few others, and keeps roughly its shape, so it may be tilted, distorted, or rebuilt around a dopant.", "known_errors": ["Against measurements, where the first method is judged by marks that were set beforehand. In these checks alone, a cell with any polar distortion counts as having a 1/ε of 0, since none of the measured crystals is ferroelectric.", "1/ε of titanates and KTaO₃ at room temperature, in r²SCAN+rVV10, PBEsol and the LDA: 5 values are off by a mean 46%, 61% and 32%, or with signs −43%, −61% and −12% (mark 20%). That misses. Scored again afterwards, with each polar cell's own permittivity: 5 values are off by a mean 36%, 42% and 32%, or with signs −33%, −41% and −12%.", "1/ε of rutile, titanates and BaZrO₃ under 50 K, in r²SCAN+rVV10, PBEsol and the LDA: 6 values are off by a mean 32%, 49% and 31%, or with signs −27%, −49% and −2.7% (mark 20%). That misses.", "1/ε between undoped oxides or their axes, in r²SCAN+rVV10, PBEsol and the LDA: 20 changes are off by 23%, 24% and 26% of their mean size (mark 50%); the sign is right in 20, 20 and 20 of 20 (mark 80%). That passes. Scored again afterwards, with each polar cell's own permittivity: 20 changes are off by 24%, 26% and 26% of their mean size; the sign is right in 20, 19 and 20 of 20.", "Whether a crystal, alloy or strained film is ferroelectric when cold, in r²SCAN+rVV10, PBEsol and the LDA: it's right in 17, 15 and 17 of 19 (mark 80%). That passes.", "SrTiO₃'s permittivity between ±1 MV/cm at room temperature, from a fit that is probably extrapolated, and which of two directions in rutile a field lowers more, in r²SCAN+rVV10, PBEsol and the LDA: 1 value is off by 39%, 54% and 17%, or with signs 39%, 54% and 17% (mark 30%); the sign is right in 1, 1 and 1 of 1 (mark 100%). That misses.", "Undoped oxides' soft modes at room temperature, in r²SCAN+rVV10, PBEsol and the LDA: 11 values are off by a mean 17%, 27% and 15%, or with signs −14%, −27% and −9% (mark 15%). That misses.", "Undoped oxides' lattice constants at room temperature, in r²SCAN+rVV10, PBEsol and the LDA: 12 values are off by a mean 0.2%, 0.3% and 1.2%, or with signs −0.2%, −0.3% and −1.2% (mark 0.5%). That passes.", "Undoped oxides' optical permittivity, which for the first method is PBEsol's on its structure, in r²SCAN+rVV10, PBEsol and the LDA: 7 values are off by a mean 15%, 16% and 15%, or with signs 15%, 16% and 15% (mark 10%). That misses.", "Undoped oxides' gaps, mostly optical ones, in HSE06, the dielectric-dependent hybrid, r²SCAN+rVV10, PBEsol and the LDA: 18 values are off by a mean 8%, 6%, 29%, 42% and 40%, or with signs −2.6%, 3.0%, −29%, −42% and −40% (mark 10%); 11 changes are off by 38%, 20%, 38%, 48% and 43% of their mean size (mark 50%); the sign is right in 10, 11, 10, 9 and 10 of 11 (mark 80%). That passes.", "No superlattice has a check against measurements.", "Undoped SrTiO₃ is slightly ferroelectric here in r²SCAN+rVV10 and PBEsol, but not in the LDA, so a change that undoes this can raise its permittivity. The real crystal isn't polar even when cold, because of its ions' quantum motion, which is left out here.", "A ferroelectric cell's permittivity is that of one frozen domain. So a dopant or strain that makes it more polar can lower it here, and yet raise it at room temperature, by bringing the Curie point nearer. No such permittivity has a check against measurements.", "A finer k-mesh moved a soft mode's force constant by up to 0.1 eV/Å² in rutile, anatase and SrTiO₃, which is about 3% of a permittivity of 100, and 30% of one of 1,000. Equivalent axes can differ by as much. Four cases were repeated whole on finer meshes, which moved their gaps by under 1%.", "In the first 63 repeats in Quantum ESPRESSO, with other potentials, PBEsol's 1/ε differed by a median 3%. Soft crystals differed more: KTaO₃'s permittivity was about 330 here and 2,500 there, and BaO's 109 and 75.", "The learned potential slightly favours polar forms. Of the first 135 cells that were searched again from another seed, two ended lower, by 1 and 4 meV per formula unit. "], "doubts": ["Some of these results are doubtful; see the notes after them."], "static_permittivity_normal_to_the_layers": {"r²SCAN+rVV10": 78.1, "PBEsol": 87.4, "LDA": 75.9}, "static_permittivity_along_a_b_c": {"r²SCAN+rVV10": [102, 91.9, 40.2], "PBEsol": [125, 104, 40.0], "LDA": [99.8, 82.9, 56.1]}, "mean_static_permittivity": {"r²SCAN+rVV10": 78.1, "PBEsol": 89.7, "LDA": 79.6}, "principal_static_permittivities": {"r²SCAN+rVV10": [40.2, 77.3, 117], "PBEsol": [40.0, 85.3, 144], "LDA": [56.1, 73.6, 109]}, "optical_permittivity_along_a_b_c": {"PBEsol on the r²SCAN+rVV10 structure": [5.62, 5.67, 5.3], "PBEsol": [5.6, 5.66, 5.26], "LDA": [5.68, 5.74, 5.46]}, "normal to the layers": {"static_permittivity's_numerical_range": {"r²SCAN+rVV10": [75.3, 81.6], "PBEsol": [83.9, 91.7], "LDA": [73.3, 78.7]}, "permittivity_between_fields_of_±1_MV_per_cm": {"r²SCAN+rVV10": 78.0, "PBEsol": 87.4, "LDA": 75.3}, "polarisation_gained_in_each_field_uC_per_cm2": {"r²SCAN+rVV10": [6.82, 6.82], "PBEsol": [7.65, 7.65], "LDA": [6.58, 6.58]}, "energy_stored_in_each_field_J_per_cm3": {"r²SCAN+rVV10": [3.43, 3.43], "PBEsol": [3.83, 3.83], "LDA": [3.27, 3.27]}}, "soft_mode_along_a_b_c_per_cm": {"r²SCAN+rVV10": [132, 132, 158], "PBEsol": [43, 43, 124], "LDA": [133, 133, 129]}, "its_share_of_the_ions'_permittivity": {"r²SCAN+rVV10": [0.48, 0.18, 0.24], "PBEsol": [0.1, 0.14, 0.11], "LDA": [0.48, 0.14, 0.13]}, "the_cell's_lowest_and_highest_optical_vibration_per_cm": {"PBEsol": [36, 858]}, "gap_eV": {"r²SCAN+rVV10": 2.72, "PBEsol": 2.33, "LDA": 2.35, "HSE06": 3.86, "dielectric-dependent hybrid": 3.97}, "dielectric-dependent_hybrid's_share_of_exact_exchange": 0.181, "space_group": {"r²SCAN+rVV10": "P2_1, with a polar distortion", "PBEsol": "P2_1, with a polar distortion", "LDA": "P2_1, with a polar distortion"}, "a_b_c_A": {"r²SCAN+rVV10": [3.922, 3.96, 3.971], "PBEsol": [3.913, 3.956, 3.968], "LDA": [3.877, 3.931, 3.91]}, "angles_deg": {"r²SCAN+rVV10": [90.0, 90.0, 89.9], "PBEsol": [90.0, 90.0, 89.9], "LDA": [90.0, 90.0, 89.9]}, "volume_per_formula_unit_A3": {"r²SCAN+rVV10": 61.66, "PBEsol": 61.42, "LDA": 59.59}, "mean_polar_shift_of_Ti_along_a_b_c_A": {"r²SCAN+rVV10": [0.0, 0.0, -0.126], "PBEsol": [0.0, 0.0, -0.135], "LDA": [0.0, 0.0, -0.1]}, "polarisation_of_the_ions'_shifts_by_formal_charges_uC_per_cm2": {"r²SCAN+rVV10": 14.6, "PBEsol": 15.9, "LDA": 11.9}, "mean_angle_at_the_anions_that_join_octahedra_deg": {"r²SCAN+rVV10": 167.6, "PBEsol": 166.3, "LDA": 166.1}, "what_explains_them_in_r²SCAN+rVV10": {"by_element": {"Sr": {"mean_bond_A": 2.732, "shortest_bond_A": 2.545, "coordination": 10.6, "largest_shift_A": 0.14, "mean_PBEsol_born_charge_along_a_b_c_e": [2.49, 2.59, 2.53]}, "Ti": {"mean_bond_A": 1.949, "shortest_bond_A": 1.835, "coordination": 5.7, "largest_shift_A": 0.17, "mean_PBEsol_born_charge_along_a_b_c_e": [6.64, 6.67, 6.04]}, "Hf": {"mean_bond_A": 2.048, "shortest_bond_A": 2.017, "coordination": 6.0, "largest_shift_A": 0.03, "mean_PBEsol_born_charge_along_a_b_c_e": [6.72, 6.69, 5.76]}, "O": {"largest_shift_A": 0.4, "mean_PBEsol_born_charge_along_a_b_c_e": [-3.05, -3.09, -2.83]}}, "framework's_bonds": {"ideal": 96, "lost": 0, "new": 0}, "valence_edge": {"over_the_mean_potential_at_the_oxygen_cores_eV": 122.07, "elements'_shares": {"O": 0.98}}, "conduction_edge": {"over_the_mean_potential_at_the_oxygen_cores_eV": 124.79, "elements'_shares": {"Ti": 0.87, "Hf": 0.05}}}, "changes": {"from": "perovskite SrTiO₃, stress-free", "1000 over the mean static permittivity": {"r²SCAN+rVV10": 11.3, "PBEsol": 8.0, "LDA": 11.1, "methods_agree_on_the_sign": "yes"}, "the gap, in eV": {"r²SCAN+rVV10": 0.34, "PBEsol": 0.21, "LDA": 0.37, "HSE06": 0.37, "dielectric-dependent hybrid": 0.55, "methods_agree_on_the_sign": "yes"}}, "r²SCAN+rVV10_structure": {"cell_A": [[0.0, 0.0, 7.941], [7.85, 7.927, 0.0], [-7.836, 7.912, 0.0]], "fractional_positions": {"Sr": "0.9943 0.0097 0.5014; 0.4949 0.0103 0.5008; 0.9928 0.2538 0.7501; 0.4928 0.2462 0.7499; 0.9943 0.0097 0.0014; 0.4949 0.0103 0.0008; 0.9928 0.2538 0.2501; 0.4928 0.2462 0.2499; 0.9949 0.4897 0.4992; 0.4943 0.4903 0.4986; 0.9974 0.7487 0.7503; 0.4974 0.7513 0.7497; 0.9949 0.4897 0.9992; 0.4943 0.4903 0.9986; 0.9974 0.7487 0.2503; 0.4974 0.7513 0.2497", "Ti": "0.2339 0.0046 0.7507; 0.7414 0.0023 0.7517; 0.2339 0.0046 0.2507; 0.7414 0.0023 0.2517; 0.2408 0.2495 0.5006; 0.7408 0.2505 0.4994; 0.2414 0.4977 0.7483; 0.7339 0.4954 0.7493; 0.2408 0.2495 0.0006; 0.7408 0.2505 0.9994; 0.2414 0.4977 0.2483; 0.7339 0.4954 0.2493", "Hf": "0.2507 0.7500 0.5003; 0.7507 0.7500 0.4997; 0.2507 0.7500 0.0003; 0.7507 0.7500 0.9997", "O": "0.0055 0.0264 0.7375; 0.5079 0.9877 0.7623; 0.2595 0.1273 0.8755; 0.7504 0.1271 0.8761; 0.0055 0.0264 0.2375; 0.5079 0.9877 0.2623; 0.0059 0.2381 0.5097; 0.2782 0.1261 0.6235; 0.2595 0.1273 0.3755; 0.5059 0.2619 0.4903; 0.7302 0.1258 0.6242; 0.7504 0.1271 0.3761; 0.0079 0.5123 0.7377; 0.2302 0.3742 0.8758; 0.2504 0.3729 0.6239; 0.5055 0.4736 0.7625; 0.7782 0.3739 0.8765; 0.7595 0.3727 0.6245; 0.2654 0.6217 0.8686; 0.7436 0.6217 0.8677; 0.0059 0.2381 0.0097; 0.2782 0.1261 0.1235; 0.5059 0.2619 0.9903; 0.7302 0.1258 0.1242; 0.0079 0.5123 0.2377; 0.2302 0.3742 0.3758; 0.2504 0.3729 0.1239; 0.5055 0.4736 0.2625; 0.7782 0.3739 0.3765; 0.7595 0.3727 0.1245; 0.0016 0.7188 0.5174; 0.2946 0.6183 0.6278; 0.2654 0.6217 0.3686; 0.5016 0.7812 0.4826; 0.7111 0.6178 0.6267; 0.7436 0.6217 0.3677; 0.2111 0.8822 0.8733; 0.2436 0.8783 0.6323; 0.7946 0.8817 0.8722; 0.7654 0.8783 0.6314; 0.0016 0.7188 0.0174; 0.2946 0.6183 0.1278; 0.5016 0.7812 0.9826; 0.7111 0.6178 0.1267; 0.2111 0.8822 0.3733; 0.2436 0.8783 0.1323; 0.7946 0.8817 0.3722; 0.7654 0.8783 0.1314"}}, "notes_on_the_results": {"doubts": ["In r²SCAN+rVV10, PBEsol and the LDA the cell is polar, so its permittivity may be a frozen ferroelectric's, and far from that at room temperature."]}, "run_times": ["a search with the learned potential PET-MAD, 3 runs (20 to 80 atoms): 61 to 1,107 s each on 16 vCPUs (AMD EPYC).", "PBEsol relaxation in VASP, 12 runs (80 atoms): 809 to 2,116 s each on 32 vCPUs (AMD EPYC, Intel Xeon).", "PBEsol forces on displaced atoms in VASP, 16 runs (80 atoms): 2,308 to 4,174 s each on 32 vCPUs (AMD EPYC, Intel Xeon).", "r²SCAN+rVV10 relaxation in VASP, 2 runs (80 atoms): 1,993 to 2,683 s each on 32 vCPUs (AMD EPYC).", "PBEsol permittivity and Born charges by perturbation theory in VASP, 2 runs (80 atoms): 11,131 to 12,999 s each on 32 vCPUs (AMD EPYC).", "r²SCAN+rVV10 forces on displaced atoms in VASP, 18 runs (80 atoms): 1,306 to 2,480 s each on 32 vCPUs (AMD EPYC, Intel Xeon).", "r²SCAN+rVV10 relaxation under constant forces in VASP, 2 runs (80 atoms): 2,159 to 4,765 s each on 32 vCPUs (AMD EPYC, Intel Xeon).", "r²SCAN+rVV10 levels on a fine mesh in VASP (80 atoms): 2,491 s on 32 vCPUs (Intel Xeon).", "PBEsol relaxation under constant forces in VASP, 2 runs (80 atoms): 1,334 to 1,398 s each on 32 vCPUs (AMD EPYC, Intel Xeon).", "PBEsol levels on a fine mesh in VASP, 2 runs (80 atoms): 1,332 to 1,363 s each on 32 vCPUs (AMD EPYC, Intel Xeon).", "LDA relaxation in VASP, 2 runs (80 atoms): 736 to 1,431 s each on 32 vCPUs (AMD EPYC).", "LDA forces on displaced atoms in VASP, 5 runs (80 atoms): 846 to 5,514 s each on 32 vCPUs (AMD EPYC).", "LDA permittivity and Born charges by perturbation theory in VASP (80 atoms): 8,678 s on 32 vCPUs (AMD EPYC).", "LDA relaxation under constant forces in VASP (80 atoms): 1,135 s on 32 vCPUs (Intel Xeon).", "LDA levels on a fine mesh in VASP (80 atoms): 1,343 s on 32 vCPUs (Intel Xeon).", "HSE06 single point in VASP, 3 runs (20 to 80 atoms): 371 to 3,404 s each on 32 vCPUs (AMD EPYC, Intel Xeon).", "dielectric-dependent hybrid single point in VASP (80 atoms): 2,922 s on 32 vCPUs (AMD EPYC).", "PBEsol relaxation in VASP, 4 runs (20 atoms): 121 to 316 s each on 16 vCPUs (AMD EPYC, Intel Xeon).", "PBEsol forces on displaced atoms in VASP, 4 runs (20 atoms): 451 to 1,289 s each on 16 vCPUs (AMD EPYC, Intel Xeon).", "r²SCAN+rVV10 relaxation in VASP, 3 runs (20 atoms): 293 to 1,237 s each on 16 vCPUs (AMD EPYC).", "PBEsol permittivity and Born charges by perturbation theory in VASP, 2 runs (20 atoms): 544 to 1,308 s each on 16 vCPUs (AMD EPYC).", "r²SCAN+rVV10 forces on displaced atoms in VASP, 5 runs (20 atoms): 593 to 840 s each on 16 vCPUs (AMD EPYC).", "LDA relaxation in VASP, 2 runs (20 atoms): 301 to 856 s each on 16 vCPUs (AMD EPYC).", "LDA forces on displaced atoms in VASP, 5 runs (20 atoms): 120 to 584 s each on 16 vCPUs (AMD EPYC).", "PBEsol levels on a fine mesh in VASP, 2 runs (20 atoms): 176 to 229 s each on 16 vCPUs (AMD EPYC)."]}